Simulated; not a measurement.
{"formula": "Li2AgZnF8", "space_group": "Cmmm", "property": "relaxed structure and formation energy", "method": {"name": "r²SCAN", "program": "dft", "known_error": "On oxides and halides in our tests, it missed measured formation enthalpies by 0.07 eV per atom and volumes by 1% on average. Its competing phases and elements may have used any of our builds. Put on one zero, their energies agreed within 0.13 meV per atom in nine of ten, but about one magnetic run in fifty ended in another state."}, "notes": ["A learned potential took the relaxation's first steps, and DFT finished it. No distortion of lower symmetry was looked for, except any that an order of spins or orbitals brings, so the crystal may be unstable against one.", "The hull is built from a list of measured and predicted phases of these elements, in the same method. Most of those were relaxed by a learned potential and then loosely by DFT, which in a few left the potential's cell as it was.", "In our tests the cohesive energies of 22 transition metals missed by 0.4 eV per atom on average, and a compound carries its elements' errors in proportion.", "The states at the Fermi level are averaged over about 0.1 eV.", "A label such as F1 counts that element's sites, in the structure's order.", "The formation energy is relative to bcc Li, fcc Ag, hcp Zn and F₂ molecules.", "Our list of phases has no other structure of this formula, so none was compared.", "Without a U, r²SCAN can turn an insulating oxide or halide with moments into a metal.", "r²SCAN can give a metal moments that are too large, or that the real one lacks, and can choose the wrong order."], "caution": "Some of these results are doubtful; see the notes after them.", "values": {"formation_energy_eV_per_atom": -2.102, "energy_above_hull_meV_per_atom": 28, "cohesive_energy_eV_per_atom": 3.31, "band_gap_eV": 0.0, "states_at_fermi_level_per_eV_per_atom": 0.28, "unenhanced_sommerfeld_coefficient_mJ_per_K2_per_mol_of_atoms": 0.66, "density_g_per_cm3": 4.21, "volume_Å3_per_atom": 11.14, "magnetic_order": "ferromagnetic", "kind_of_order_is_decided_in_this_method": false, "net_moment_μB_per_formula_unit": 1.48, "dimensions_of_bonding": 3, "is_polar": false, "nearest_neighbours_Å": {"Zn–F": 1.89, "Ag–F": 1.93, "Li–F": 1.93}, "neighbours": {"Li": "6 F (2 at 1.93, 2 at 2.02 and 2 at 2.12 Å) [LiF₆ octahedron, angles 70 to 104°]", "Ag": "6 F (2 at 1.93 and 4 at 2.05 Å) [AgF₆ octahedron, angles 79 to 101°]", "Zn": "6 F (2 at 1.89 and 4 at 2.07 Å) [ZnF₆ octahedron, angles 78 to 102°]", "F1": "1 Ag at 1.93 Å and 2 Li at 2.12 Å", "F2": "1 Zn at 1.89 Å and 2 Li at 1.93 Å", "F3": "1 Li at 2.02 Å, 1 Ag at 2.05 Å and 1 Zn at 2.07 Å"}, "shortest_distances_of_other_pairs_Å": {"Li–Li": 2.91, "Ag–Zn": 3.19, "Li–Zn": 3.48, "Li–Ag": 3.6}, "lowest_mixture_of_other_formulas": [{"formula": "Li2AgF6", "space_group": "P4_2/mnm", "share_of_atoms": 0.75, "formation_energy_eV_per_atom": -1.977, "structure_is_from": "the Materials Project"}, {"formula": "ZnF2", "space_group": "P4_2/mnm", "share_of_atoms": 0.25, "formation_energy_eV_per_atom": -2.591, "structure_is_from": "the Materials Project"}], "energy_above_that_mixture_meV_per_atom": 28}, "structure": {"cell": {"a": 6.315, "b": 6.639, "c": 6.375}, "sites": [["Li", "4k", 0, 0, 0.2721], ["Ag", "2b", 0.5, 0, 0], ["Zn", "2c", 0.5, 0, 0.5], ["F", "4g", 0.1938, 0, 0], ["F", "4h", 0.2014, 0, 0.5], ["F", "8n", 0, 0.3031, 0.2477]], "relaxed_in": "r²SCAN", "before_relaxation": {"source": "a calculated one from the Alexandria database", "space_group": "C2/m", "cell": {"a": 6.818, "b": 6.446, "c": 6.573, "beta": 93.6}, "sites": [["Li", "4i", 0.4918, 0, 0.7288], ["Ag", "2a", 0, 0, 0], ["Zn", "2c", 0, 0, 0.5], ["F", "4g", 0, 0.3047, 0], ["F", "4h", 0, 0.2991, 0.5], ["F", "4i", 0.1943, 0, 0.2417], ["F", "4i", 0.1987, 0, 0.7339]]}}, "notes_on_the_results": {"notes": ["The crystal's relaxation began in space group C2/m with 12 atoms in the primitive cell, and ended within 0.03 Å of the higher symmetry of space group Cmmm.", "Through its 6 F, Li shares edges with 2 Li, and corners with 4 Ag and 4 Zn. Through its 6 F, Ag shares edges with 2 Zn, and corners with 8 Li. Through its 6 F, Zn shares edges with 2 Ag, and corners with 8 Li.", "The magnetic order is undecided, since the lowest states are too close to rank with confidence."]}, "run_times": {"relaxation_and_ground_state": ["The learned potential PET-MAD, first guess at the structure, which DFT may not use (12 atoms): 19 s on 4 vCPUs (Intel Xeon).", "r²SCAN single point, 2 runs (12 atoms): 12 s (196 k-points, light settings) and 22 s (75 k-points, spin-polarised) on 4 vCPUs (Intel Xeon).", "r²SCAN single point, 18 runs (spin-polarised, light settings): from 6 s (24 atoms, 96 k-points) to 37 s (48 atoms, 60 k-points) on 16 vCPUs, summing to 4.0 min.", "r²SCAN relaxation, 16 runs: from 20 s (24 atoms, 128 k-points, spin-polarised, 2 steps) to 6.5 min (48 atoms, 192 k-points, spin-polarised, 7 steps) on 16 vCPUs, summing to 26 min.", "r²SCAN single point with band energies, 3 runs (12 atoms, 768 k-points, spin-polarised): from 30 s (bands at 59 k-points) to 37 s (bands at 15 k-points) on 16 vCPUs (Intel Xeon), summing to 1.7 min.", "Together these used 8.5 vCPU-hours."]}}